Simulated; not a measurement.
{"formula": "Cu2SiO3", "space_group": "Imm2", "property": "dielectric response", "method": {"name": "r²SCAN perturbation theory, at 0 K", "program": "dft", "known_error": "In our tests against measurements, in r²SCAN, electronic permittivities under 5, in transition metals' compounds, were typically 10% off (4 crystals)."}, "notes": ["In our tests on crystals that have gaps under 1.5 eV and no Pb or Bi, the electronic permittivity was up to 40% off.", "Our six compounds of Cu had electronic permittivities 15 to 38% too high.", "The indices and the reflectance, at normal incidence, hold well below the gap and above the vibrations, and the polarisability is by Clausius and Mossotti's relation. A single permittivity is a mean over directions, and the single index and the reflectance follow from the mean electronic permittivity. The principal indices are listed lowest first, and the birefringence is their spread.", "Tensors have x along a and y in the plane of a and b, and a Born tensor is that of the atom at its site's listed position, with a row for each direction of the field. An element's sites are numbered in the structure's order.", "The listed frequencies are harmonic, at Γ and transverse, with each degenerate set given once, and a negative one is imaginary. Stability away from Γ wasn't calculated.", "The remaining notes are on the crystal's structure and ground state.", "r²SCAN binds monovalent Cu in oxides too weakly against divalent Cu and the metal, by about 0.1 eV for each Cu atom in our test against measurement. So it makes Cu₂O unstable against CuO and Cu, though the real one is stable.", "r²SCAN puts Cu's and Ag's filled d levels too high, so such a compound's gap is typically 0.8 to 1.5 eV too narrow, and can close."], "caution": "Some of these results are doubtful; see the notes after them.", "values": {"static_permittivity": null, "electronic_permittivity": 4.64, "ionic_permittivity": null, "refractive_index": 2.15, "principal_refractive_indices": [2.041, 2.198, 2.219], "birefringence": 0.178, "reflectance_below_the_gap": 0.134, "electronic_polarisability_Å3_per_formula_unit": 8.69, "static_permittivity_tensor": null, "electronic_permittivity_tensor": [[4.83, 0, 0], [0, 4.16, 0], [0, 0, 4.92]], "born_charges_e": [{"site": "Cu", "mean": 1.05, "tensor": [[0.99, 0, 0], [0, 1.11, -0.44], [0, -0.34, 1.04]]}, {"site": "Si", "mean": 3.38, "tensor": [[3.55, 0, 0], [0, 4.13, 0], [0, 0, 2.46]]}, {"site": "O1", "mean": -1.96, "tensor": [[-2.48, 0, 0], [0, -1.84, 0], [0, 0, -1.56]]}, {"site": "O2", "mean": -1.76, "tensor": [[-1.53, 0, 0], [0, -2.25, -0.47], [0, -0.44, -1.49]]}], "infrared_active_frequencies_cm-1": [-117, 111, 112, 226, 228, 327, 378, 481, 501, 689, 844, 923, 928], "permittivity_that_each_adds": null, "other_optical_frequencies_cm-1": [37, 303], "highest_polar_longitudinal_frequency_cm-1": 1040}, "structure": {"cell": {"a": 2.834, "b": 10.689, "c": 4.382}, "sites": [["Cu", "4d", 0, 0.278, 0], ["Si", "2a", 0, 0, 0.0418], ["O", "2b", 0, 0.5, 0.341], ["O", "4d", 0, 0.1264, 0.2458]], "relaxed_in": "r²SCAN", "starting_structure": "a guess, made by putting other elements into a known structure and scaling its cell"}, "ground_state": {"method": "r²SCAN", "program": "dft", "energy_above_hull_meV_per_atom": 231, "magnetic_order": "none"}, "notes_on_the_results": {"notes": ["The least direct gap is only 1.09 eV in r²SCAN, whose gaps are usually too narrow, so the electronic permittivity and the figures that follow from it may be too large. In our tests r²SCAN's ε∞ was 7% above measurement in GaAs, but 29% in Cu₂O, whose band edge has d states.", "The static permittivity is too unsure to count as a result. A vibration at Γ is imaginary, at 117i cm⁻¹, so in r²SCAN the crystal would distort, unless zero-point motion or heat holds it. The ions' response holds only at a minimum. Moving the atoms along the vibration at 117i cm⁻¹ would lower the space group to Cm. From the electrons and the real vibrations alone, the static permittivity would be 7.80 along a, 7.77 along b and 7.54 along c, with a mean of 7.71.", "The lowest optical vibration's kinetic energy is 42% O, 37% Cu and 21% Si, and the highest one's 58% O and 42% Si.", "By site, the lowest vibration's kinetic energy is 37% Cu, 29% O2, 21% Si and 12% O1.", "The remaining notes are on the crystal's structure and ground state.", "The crystal's relaxation moved far from the starting structure."]}, "run_times": {"this_property": ["r²SCAN DFPT Γ-point phonons, permittivity and Born charges with their ground state (6 atoms, 432 k-points, further k-points of its own for the field's response): 26 s on 16 vCPUs (AMD EPYC)."]}}